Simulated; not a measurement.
{"fragment": "SiI2N(C(CH3)(NCH3))(CH3)", "formula": "SiC4H9N2I2", "face": "CoSi₂(111)", "about": "Part of a network of reactions for the thermal atomic layer deposition of CoSi2 on itself. The slab was cut from the crystal at rev-vdW-DF2's lattice (a = 5.349 Å), and is 10.7 Å thick, with its lowest 50% of atoms held and Si outermost. In rev-vdW-DF2 it had the lowest surface energy of 18 endings of 9 low-index faces that aren't polar, each in its smallest cell, at chemical potentials midway between those of the film's equilibria with its two neighbouring solids. In rev-vdW-DF2's tests of this slab with Cl, CO and an adatom, a finer k-mesh than the energies' moved an energy of adsorption by up to 0.02 eV (1.6%), a wider cell (where the site was the same) by 0.01 eV (1.2%), and more held layers by 0.09 eV (7.5%), where the percentages are of those energies' mean size.", "method": "Plane-wave PAW DFT. rev-vdW-DF2 made the structures and vibrations, from starts that learned potentials proposed, and r²SCAN+rVV10, optB88-vdW and RPBE are single points on those structures. optB88-vdW is close kin to rev-vdW-DF2, so their agreement shows little, and RPBE has no dispersion, so it binds large fragments too weakly. A star marks what is adsorbed. Each fragment is alone in its cell on a clean face, where a film that grows is crowded and rough. Energies are electronic, with no zero-point energy unless they say so. The slab is Co36Si72, with its lowest 54 atoms held, in a cell of 1.12 nm² by 27.5 Å, with a dipole correction. Its k-mesh is 2×2 shifted for structures and 3×3 shifted for energies, which are extrapolated from a Gaussian smearing of 0.2 eV. Each energy had a search for lower electronic states. rev-vdW-DF2's also tested for a magnet, and the other methods have spin only where it found one. Free molecules and solids were relaxed in rev-vdW-DF2 too, in cells and meshes of their own, and each method has one cutoff for them and the slab. Atoms count as bonded within 1.22 times the sum of their covalent radii plus 0.1 Å, and hollows of different stacking aren't told apart. Wavenumbers are with the slab held still, so by the reduced mass the stretch of a bond to one of its atoms is too low, by up to about half where that atom is much the lighter.", "search": "The learned potential PET-MAD relaxed 112 starts, which were made by docking it at random sites. It then tried 96 changes to the lowest. Another learned potential relaxed 144 more starts. DFT relaxed 4 of the proposed structures.", "known_errors": ["Against 9 binding energies of H, O and small molecules on Ru, Rh and Ir, derived from measurements, the mean absolute error was 0.33 eV (29% of the mean size) in rev-vdW-DF2, 0.49 (43%) in r²SCAN+rVV10, 0.33 (29%) in optB88-vdW and 0.29 (25%) in RPBE. In rev-vdW-DF2, all of them were too strong. RPBE's error is mostly that of NH₃ and two alkanes, which it binds too weakly or not at all. In rev-vdW-DF2, 7 differences between them of over 0.2 eV (0.61 on average) were 25% off, and 100% had the right sign. So rev-vdW-DF2 missed our pass mark (0.2 eV and 25%, with differences under 50% off and 85% right in sign). Trends between faces are barely tested. No measured case had a halogen, a precursor or a large ligand, or was on Mo or a compound.", "A random 75 early fragments were searched again, about three times as hard and from another seed. In rev-vdW-DF2 that found a state over 0.1 eV lower (3% of a mean formation energy) in 6 of them, by at most 0.8 eV. The larger ones among them had had about 50 to 65 starts on PET-MAD, where later ones have 112."], "first_starts_that_became_something_else_on_PET-MAD": {"SiIN(C(CH3)(NCH3))(CH3)* + I*": 15, "[CH3][N]1[C]2([CH3])[N]([CH3])[Si]12[I]* + I*": 7, "CH3CNCH3* + SiINCH3* + I*": 6, "CH3CNCH3* + SiI2NCH3*": 6, "others": 7}, "formation_energy_eV": {"reaction": "4 CH4(g) + 2 NH3(g) + SiH4(g) + 2 HI(g) → SiI2N(C(CH3)(NCH3))(CH3)* + 9.5 H2(g)", "rev-vdW-DF2": 0.26, "r²SCAN+rVV10": 0.54, "optB88-vdW": 0.12, "RPBE": 3.44, "range": "3.32 eV, 305% of their mean size (0.42 eV without RPBE)", "signs": "agree"}, "in_rev-vdW-DF2": {"bonded": "N to 1 Si; Si to 1 Co and 3 Si", "bonds_to_the_slab_Å": {"N5–Si(s)": [1.89], "Si16–Co(s)": [2.22], "Si16–Si(s)": [2.84, 2.91, 2.92]}, "own_bonds_Å": {"C1–N5": 1.47, "N5–C6": 1.34, "C6–C7": 1.5, "C6–N11": 1.34, "N11–C12": 1.47, "N11–Si16": 1.86, "Si16–I17": 2.56, "Si16–I18": 2.58}, "bader_charge_e": -0.33, "bader_charges_e": {"C1": 0.31, "N5": -1.38, "C6": 1.03, "C7": 0.01, "N11": -1.41, "C12": 0.32, "Si16": 1.37, "I17": -0.45, "I18": -0.44}, "work_function_eV": {"clean": 5.15, "with_it": 4.27}, "d_band_centre_of_the_bonded_atoms_when_clean_eV": -1.26, "largest_move_of_a_slab_atom_Å": 0.3, "poses_and_their_eV_above_it_on_the_structures_mesh": [["N to 1 Si; Si to 1 Co and 3 Si", 0.0], ["N to 1 Co and 1 Si; Si to 1 Co and 2 Si", 0.21], ["N to 1 Co and 1 Si; C to 1 Si; Si to 1 Co and 2 Si", 0.39], ["N to 1 Co and 1 Si; C to 1 Si; Si to 1 Co and 2 Si; I to 1 Si", 0.46]], "structure_Å": "C1 0.00 0.00 2.54; H2 -1.06 -0.01 2.26; H3 0.06 0.01 3.63; H4 0.46 0.91 2.12; N5 0.61 -1.22 2.00; C6 1.60 -1.79 2.72; C7 2.50 -0.99 3.59; H8 2.24 0.08 3.58; H9 3.53 -1.08 3.21; H10 2.50 -1.35 4.63; N11 1.77 -3.11 2.61; C12 2.97 -3.73 3.20; H13 2.88 -3.78 4.30; H14 3.87 -3.16 2.92; H15 3.08 -4.74 2.81; Si16 0.40 -4.10 1.83; I17 0.67 -6.33 3.06; I18 -1.64 -3.31 3.20; Si(s) 0.31 -1.67 0.19; Co(s) 0.33 -3.92 -0.38; Si(s) -1.63 -5.09 -0.01; Si(s) 2.28 -5.10 -0.05"}, "run_times": ["a search for a fragment's poses with the learned potential PET-MAD (126 atoms): 1,007 s on 16 vCPUs (AMD EPYC).", "relaxations with a learned potential, and not DFT (126 atoms): 25 s on one shared H100.", "rev-vdW-DF2 relaxation of a slab, 5 runs (108 to 126 atoms): 32 to 547 s each on 16 vCPUs (AMD EPYC, Intel Xeon).", "rev-vdW-DF2 single point on a slab, with a search for lower electronic states, 3 runs (108 to 126 atoms): 19 to 987 s each on 16 vCPUs (AMD EPYC, Intel Xeon).", "r²SCAN+rVV10 single point on a slab, with a search for lower electronic states, 2 runs (108 to 126 atoms): 115 to 336 s each on 16 vCPUs (AMD EPYC, Intel Xeon).", "optB88-vdW single point on a slab, with a search for lower electronic states, 2 runs (108 to 126 atoms): 45 to 81 s each on 16 vCPUs (AMD EPYC).", "RPBE single point on a slab, with a search for lower electronic states, 2 runs (108 to 126 atoms): 34 to 97 s each on 16 vCPUs (AMD EPYC, Intel Xeon).", "rev-vdW-DF2 force constants of an adsorbate by finite differences in the DFT code, 3 runs (126 atoms): 716 to 1,146 s each on 16 vCPUs (AMD EPYC, Intel Xeon)."]}